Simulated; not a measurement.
{"formula": "NpSbTe4", "space_group": "C2/m", "property": "Mössbauer parameters", "of": {"nucleus": "237Np"}, "method": {"name": "r²SCAN+rVV10", "program": "dft", "known_error": "In our tests its isomer shifts missed 6 measured ones by 6 mm/s on average, of a range of 92."}, "notes": ["The parameters are for atoms at rest. They are calculated with harder PAW data than usual. Velocities are for the γ ray of 59.54 keV. The coupling is eQVzz, for the ground level's tabulated quadrupole moment Q of +3886 mb (Stone, IAEA, INDC(NDS)-0833, 2021).", "The isomer shift is against NpAl₂, from the density at the nucleus by a straight line that is fitted to the measured shifts of 6 sites. So few sites, of which only one is in a metal, make the known error itself unsure. The one of Np(VI) was missed by 16 mm/s when it was left out of the fit. We haven't compared this nucleus's calculated couplings with measured ones.", "Spin–orbit coupling is left out, which can move the gradients at and beside Np, Sb and Te. In our tests it moved some heavy elements' by next to nothing, and Bi's in Bi₂Se₃ by over half.", "The gradients are those of the magnetic state, whose order, uneven filling of the orbitals or slight distortion can give a site a gradient or an asymmetry that the structure's symmetry forbids.", "The remaining notes are on the crystal's structure and ground state.", "A partly filled 5f shell has several states in r²SCAN, and a calculation can end in one that is up to 0.1 eV per atom above the lowest, with another gap and another ranking of the magnetic orders. In our tests, r²SCAN's volumes for metals with moments on uranium, plutonium or americium ran from 6% too small to 15% too large.", "The ground state's moments on neptunium are the spins alone, without the orbital moments that spin–orbit coupling brings. The real moments on neptunium, and their order, may be quite different, and in many such metals they vanish.", "DFT can miss strong correlation in the 5f bands of neptunium, so the real states at the Fermi level may be quite different.", "r²SCAN+rVV10 can give a metal moments that are too large, or that the real one lacks, and can choose the wrong order."], "caution": "The crystal's structure or ground state is in some doubt; see the notes after the results.", "values": {"sites": {"Np": {"isomer_shift_mm_per_s": 1, "quadrupole_coupling_mm_per_s": null}}}, "structure": {"cell": {"a": 15.416, "b": 4.198, "c": 7.498, "beta": 120.34}, "sites": [["Np", "2a", 0, 0, 0], ["Sb", "2d", 0, 0.5, 0.5], ["Te", "4i", 0.136, 0, 0.8078], ["Te", "4i", 0.368, 0, 0.6918]], "relaxed_in": "r²SCAN+rVV10", "starting_structure": "a guess, made by putting other elements into a known structure and scaling its cell"}, "ground_state": {"method": "r²SCAN+rVV10", "program": "dft", "energy_above_hull_meV_per_atom": 202, "magnetic_order": "antiferromagnetic"}, "notes_on_the_results": {"notes": ["At Np the calculation gives a quadrupole coupling eQVzz of +16.20 mm/s, from Vzz = +8.28 towards a neighbouring Te and η = 0.60, with Vzz in 10²¹ V/m².", "No quadrupole coupling is given as a value, since the f shell may be partly filled, and this calculation can't be relied on for which of its orbitals are filled.", "No hyperfine field is given, since at Np it usually comes mostly from the 5f electrons' orbital moment, which needs spin–orbit coupling.", "The remaining notes are on the crystal's structure and ground state.", "Against the structure on which the magnetic orders were first compared, the lowest one's relaxation strains the crystal by up to 2.5%."]}, "run_times": {"this_property": ["r²SCAN+rVV10 single point with electric field gradients, 2 runs (12 atoms, spin-polarised, 800 eV cutoff): 26 min (8×8×8 k-mesh) and 44 min (252 k-points) on 32 vCPUs (Intel Xeon)."]}}